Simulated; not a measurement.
{"formula": "RbK2TcO4", "space_group": "I-42m", "property": "elastic stiffness", "method": {"name": "r²SCAN, from the stresses under strains of about 1% with the atoms relaxed, at 0 K", "program": "dft", "known_error": "In our tests of r²SCAN on semiconductors and insulators without moments, the bulk modulus was typically 6% from the measured one (167 crystals), and the shear modulus 4%, mostly too high (57)."}, "notes": ["The constants are the independent ones, in Voigt's notation, with x along a and y in the plane of a and b.", "The first three moduli are a polycrystal's, as Hill's means of Reuss's and Voigt's bounds, and they give the sound speeds and the Debye temperature. The hydrostatic bulk modulus is a single crystal's, in the limit of zero pressure. The minimum conductivity is Cahill's estimate of what vibrations alone would carry in the same solid fully disordered, at high temperature, and isn't the crystal's.", "An elastically stable crystal can still have unstable vibrations."], "structure": {"cell": {"a": 6.339, "c": 7.641}, "sites": [["Rb", "2a", 0, 0, 0], ["K", "4d", 0, 0.5, 0.25], ["Tc", "2b", 0, 0, 0.5], ["O", "8i", 0.1903, 0.1903, 0.4208]], "relaxed_in": "r²SCAN", "starting_structure": "a calculated one from the Alexandria database"}, "values": {"bulk_modulus_GPa": 34.5, "shear_modulus_GPa": 11.9, "young_modulus_GPa": 31.9, "poisson_ratio": 0.35, "elastically_stable": true, "elastic_constants_GPa": {"C11": 82.9, "C12": 28.2, "C13": 22.9, "C33": 32.7, "C44": 8.9, "C66": 7.5}, "density_g_per_cm3": 3.52, "hydrostatic_bulk_modulus_GPa": 30.4, "bulk_modulus_bounds_GPa": [30.4, 38.5], "shear_modulus_bounds_GPa": [10.3, 13.4], "universal_anisotropy_index": 1.7, "bulk_over_shear_modulus": 2.91, "young_moduli_along_x_y_z_GPa": [64.7, 64.7, 23.3], "linear_compressibilities_along_x_y_z_per_TPa": [3.79, 3.79, 25.3], "longitudinal_sound_speed_km_per_s": 3.78, "transverse_sound_speed_km_per_s": 1.83, "mean_sound_speed_km_per_s": 2.06, "debye_temperature_K": 229, "minimum_lattice_thermal_conductivity_W_per_m_K": 0.58}, "ground_state": {"method": "r²SCAN", "program": "dft", "energy_above_hull_meV_per_atom": 10, "magnetic_order": "none"}, "notes_on_the_results": {"notes": ["The remaining notes are on the crystal's structure and ground state.", "At its size, the gap in r²SCAN is typically 20 to 40% too narrow, by our tests, and can be under half the real one."]}, "run_times": {"this_property": ["r²SCAN relaxation in a fixed cell for the elastic constants, 5 runs (8 atoms, 7×7×7 k-mesh): from 10 s (1 step) to 27 s (6 steps) on 16 vCPUs (Intel Xeon), summing to 1.7 min.", "r²SCAN single point for the elastic constants (8 atoms, 7×7×7 k-mesh): 14 s on 4 vCPUs (Intel Xeon).", "Together these used 28 vCPU-minutes."]}}